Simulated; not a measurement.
{"formula": "ZrTi3Sb2P2", "space_group": "P3m1", "property": "relaxed structure and formation energy", "method": {"name": "r²SCAN", "program": "dft", "known_error": "On compounds other than oxides and halides in our tests, it missed measured formation enthalpies by 0.06 eV per atom and volumes by 1.6% on average. Its competing phases and elements may have used any of our builds. Put on one zero, their energies agreed within 0.13 meV per atom in nine of ten, but about one magnetic run in fifty ended in another state."}, "notes": ["A learned potential took the relaxation's first steps, and DFT finished it. No distortion of lower symmetry was looked for, except any that an order of spins or orbitals brings, so the crystal may be unstable against one.", "The values with spin–orbit coupling rest on a further run, with no atom moved. All the others leave it out.", "The hull is built from a list of measured and predicted phases of these elements, in the same method. Most of those were relaxed by a learned potential and then loosely by DFT, which in a few left the potential's cell as it was.", "In our tests the cohesive energies of 22 transition metals missed by 0.4 eV per atom on average, and a compound carries its elements' errors in proportion.", "The states at the Fermi level are averaged over about 0.1 eV.", "A label such as Ti1 counts that element's sites, in the structure's order.", "Our list of phases has no other structure of this formula, so none was compared."], "values": {"formation_energy_eV_per_atom": -1.075, "energy_above_hull_meV_per_atom": 9, "cohesive_energy_eV_per_atom": 5.03, "band_gap_eV": 0.0, "states_at_fermi_level_per_eV_per_atom": 0.32, "unenhanced_sommerfeld_coefficient_mJ_per_K2_per_mol_of_atoms": 0.75, "density_g_per_cm3": 5.96, "volume_Å3_per_atom": 18.83, "magnetic_order": "none", "formation_energy_with_spin_orbit_eV_per_atom": -1.075, "band_gap_with_spin_orbit_eV": 0.0, "states_at_fermi_level_with_spin_orbit_per_eV_per_atom": 0.32, "dimensions_of_bonding": 3, "is_polar": true, "nearest_neighbours_Å": {"Ti–P": 2.46, "Zr–P": 2.58, "Ti–Sb": 2.81}, "neighbours": {"Zr": "3 P at 2.58 Å, 3 Sb at 2.95 Å, 3 Ti at 3.42 Å and 6 Zr at 3.69 Å", "Ti1 and Ti2": "3 P at 2.47 Å, 3 Sb at 2.81 to 2.83 Å and 3 Ti at 3.28 Å", "Ti3": "3 P at 2.46 Å, 3 Sb at 2.83 Å and 3 Zr at 3.42 Å", "Sb1": "6 Ti at 2.83 Å [trigonal prism]", "Sb2": "3 Ti at 2.81 Å and 3 Zr at 2.95 Å", "P1": "6 Ti at 2.47 Å [PTi₆ octahedron, angles 83 to 97°]", "P2": "3 Ti at 2.46 Å and 3 Zr at 2.58 Å [PTi₃Zr₃ octahedron, angles 85 to 98°]"}, "shortest_distances_of_other_pairs_Å": {"Sb–Sb": 3.69}, "lowest_mixture_of_other_formulas": [{"formula": "Ti2SbP", "space_group": "P6_3/mmc", "share_of_atoms": 0.75, "formation_energy_eV_per_atom": -1.015, "structure_is_from": "the Materials Project"}, {"formula": "Zr2SbP", "space_group": "P6_3/mmc", "share_of_atoms": 0.25, "formation_energy_eV_per_atom": -1.289, "structure_is_from": "the Materials Project"}], "energy_above_that_mixture_meV_per_atom": 9}, "structure": {"cell": {"a": 3.693, "c": 12.753}, "sites": [["Zr", "1a", 0, 0, 0], ["Ti", "1a", 0, 0, 0.3041], ["Ti", "1b", "1/3", "2/3", 0.4995], ["Ti", "1b", "1/3", "2/3", 0.7904], ["Sb", "1a", 0, 0, 0.6449], ["Sb", "1b", "1/3", "2/3", 0.1601], ["P", "1c", "2/3", "1/3", 0.4019], ["P", "1c", "2/3", "1/3", 0.8859]], "relaxed_in": "r²SCAN", "before_relaxation": {"source": "a calculated one from the Open Quantum Materials Database", "space_group": "P3m1", "cell": {"a": 3.689, "c": 12.801}, "sites": [["Zr", "1a", 0, 0, 0], ["Ti", "1a", 0, 0, 0.3049], ["Ti", "1b", "1/3", "2/3", 0.4987], ["Ti", "1b", "1/3", "2/3", 0.7904], ["Sb", "1a", 0, 0, 0.6444], ["Sb", "1b", "1/3", "2/3", 0.1611], ["P", "1c", "2/3", "1/3", 0.4018], ["P", "1c", "2/3", "1/3", 0.8855]]}}, "notes_on_the_results": {"notes": ["Through its 3 P, Zr shares edges with 3 Ti, and corners with 6 Zr (Zr–P–Zr 91°) and 3 Ti. Through their 3 P, Ti1 and Ti2 each share edges with 3 Ti, and corners with 9 Ti (Ti–P–Ti 97 to 180°). Through its 3 P, Ti3 shares edges with 3 Zr, and corners with 3 Zr and 6 Ti (Ti–P–Ti 98°). That count leaves out Sb.", "The formation energy is relative to ω-Zr (lower in r²SCAN than its usual form), ω-Ti (lower in r²SCAN than its usual form), rhombohedral Sb and black P (measured enthalpies usually start from red P or else from white P, which lies higher).", "No lower state came from starting with parallel spins."]}, "run_times": {"relaxation_and_ground_state": ["The learned potential PET-MAD, first guess at the structure, which DFT may not use (8 atoms): 15 s on 4 vCPUs (AMD EPYC).", "r²SCAN single point, 5 runs (8 atoms): from 9 s (225 k-points, light settings) to 19 s (676 k-points) on 4 vCPUs (AMD EPYC), summing to 69 s.", "r²SCAN relaxation (8 atoms, 300 k-points, 4 steps): 10 s on 16 vCPUs (AMD EPYC).", "r²SCAN single point with band energies (8 atoms, 324 k-points, bands at 182 k-points): 10 s on 16 vCPUs (AMD EPYC).", "r²SCAN single point with density of states (8 atoms, 144 k-points, 1,152-point k-mesh for the density of states): 17 s on 4 vCPUs (AMD EPYC).", "r²SCAN+SOC single point with density of states (8 atoms, 144 k-points, 1,152-point k-mesh for the density of states): 19 s on 16 vCPUs (AMD EPYC).", "Together these used 17 vCPU-minutes."]}}